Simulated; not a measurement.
{"what": "Modifying a surface, as before an etch: added H, on bare W(110)", "coverage": "9 H atoms in the cell, which is 10.6 per nm², or 3/4 for each (1×1) cell of the unreconstructed face", "series": "The coverage changes, through 1, 3, 4, 6, 9, 12, 18 and 24 in the cell.", "method": "Plane-wave PAW DFT in our DFT code, with a smooth cutoff centred on 570 eV, a shifted 4×4 mesh, a dipole correction, and Gaussian smearing of 0.2 eV, extrapolated to zero. Slabs and gases were relaxed in r²SCAN+rVV10. RPBE and rev-vdW-DF2 are single points on the r²SCAN+rVV10 structures and lattice, and of those only rev-vdW-DF2 has dispersion. The cell keeps the untreated lattice, so a modified layer can be strained. Energies have no zero-point, thermal or spin–orbit terms, and none is a barrier. Each slab's energy had a search for lower electronic states, spin-polarised ones included. Each gas is the lowest of a few shapes, in each functional's own lowest spin, which needn't be the measured ground state.", "starting_surface": "W₆₀, over 84.8 Å². The slab was cut from the bulk crystal, with 5 atomic layers. The lowest 2 are held at the bulk's places.", "search": "Basin hopping with short anneals, on the learned potentials PET-MAD-XS and PET-MAD-S (1.6), which have no spin, tried 10,841 structures, with the added atoms on the surface, in its bonds and beneath it. The lowest structures with other added elements were also tried here, first on a learned potential. The surface's own atoms could move, but none was added or lost. A structure didn't count if a molecule had come off (but for a hydride that hydrogen bonds hold), if two like added atoms had bonded, if one lay among the held atoms, or if it stood over 6 Å above the starting top. DFT calculated 16 of them and relaxed 5, with PET-MAD-S choosing the optimiser's steps. DFT ranked them without spin, apart from the few that had a search for lower states. The lowest in this cell needn't be the real surface's form, nor one that it can reach.", "known_errors": "This kind's check against measurements passed for structures, and missed for energies and levels. In r²SCAN+rVV10, 25 bond lengths of adatoms on metals, Si and Ge were off by a mean 1.3% (0.03 Å), and the commonest site was right in all 30 layers, though for I on Ni(100) the lowest structure was a rebuilt one, and not the measured overlayer. It overbound H, O, Cl and I on metals by a mean 12% of the bond to the free atom (0.41 eV in 14 cases, against a mark of 8%), and by 28% in the four with a halogen. On those 14, rev-vdW-DF2 erred by 12% and RPBE by 5%. They take the lowest calculated coverage, which can be below the measured one. In r²SCAN+rVV10, eight changes of a work function, ionisation energy or electron affinity were off by a mean 38% (0.51 eV, against a mark of 25%), and 11 of 12 measured signs were right. The largest error was 87% (2.6 eV), for O on diamond, where the search found a rebuilt layer that the real surface needn't have. Against nine measured enthalpies of reactions among main-group gases, the bare electronic energies were off by a mean 2% (0.16 eV) in r²SCAN+rVV10, 8% in RPBE, 5% in rev-vdW-DF2 and 2% in HSE06. Against four of tungsten's fluorides, which also lack spin–orbit coupling, r²SCAN+rVV10 overbound by a mean 7% (0.9 eV). Removal energies haven't been checked against measurements, and aren't etch rates. They can jump by several eV between coverages, with how well the hole heals. Of about 1,600 whose remaining atoms another calculation also reached, a fifth were over 10% lower with the rest in its lowest known form. RPBE's removal energies can be far below the others'. In one test each on Si, TiN and HfO₂, relaxing the slabs in RPBE at its own volume raised them by 1, 5 and 19% (up to 0.65 eV), which closed under a fifth of that difference. A second search, twice as hard and from another seed, ended over 0.05 eV a cell above or below the first in 3 of 78 plain overlayers, and in 33 of 76 rebuilt layers. Those 33 differed by a median 3% of the mean reaction energy (0.04 eV), and four by over 10%. On the same structures and one k-point, VASP differed from our DFT code by a mean 0.7% in both 173 reaction energies (0.01 eV) and 100 removal energies (0.03 eV).", "lowest_structure_in_r²SCAN+rVV10": "The added atoms lie on the surface, and break none of its back bonds.", "reaction_energies_eV (negative is downhill)": [{"reaction": "1/2 H₂(g) → H(surface)", "mean_from_the_starting_surface": {"r²SCAN+rVV10": -0.85, "RPBE": -0.6, "rev-vdW-DF2": -0.73}, "methods_on_its_sign": "they agree", "mean_from_6_to_9_in_the_cell": {"r²SCAN+rVV10": -0.83, "RPBE": -0.59, "rev-vdW-DF2": -0.73}}, {"reaction": "H(g) → H(surface)", "mean_from_the_starting_surface": {"r²SCAN+rVV10": -3.18, "RPBE": -2.89, "rev-vdW-DF2": -3.15}, "methods_on_its_sign": "they agree"}], "taking_off_an_atom": {"about": "The energy to take one atom of the surface into the gas, alone or with ligands from within 5 Å. PET-MAD-S ranked up to 12 unlike atoms that have enough within that reach, mostly with only their own and the nearest others, and DFT relaxed what the easiest of those left behind. That had no further search, so each value is an upper bound on its reaction's energy in this cell. A lone atom was taken from a modified site. Bonds and moves are net changes, since a like atom can drop into the hole. Only these products were tried.", "from_this_surface": [{"leaves_as": "W(g)", "its_unpaired_electrons_in_r²SCAN+rVV10": 6, "energy_eV": {"r²SCAN+rVV10": 9.87, "RPBE": 8.93, "rev-vdW-DF2": 10.12}, "methods_on_the_sign": "they agree", "bonds_cut": {"W–W": 6, "W–H": 2}, "atoms_tried": 3, "largest_move_of_the_rest_Å": 0.24}], "from_the_starting_surface": [{"leaves_as": "W(g)", "its_unpaired_electrons_in_r²SCAN+rVV10": 6, "energy_eV": {"r²SCAN+rVV10": 10.45, "RPBE": 9.5, "rev-vdW-DF2": 10.59}, "methods_on_the_sign": "they agree", "bonds_cut": {"W–W": 6}, "atoms_tried": 1, "largest_move_of_the_rest_Å": 0.06}]}, "the_modified_layer": {"about": "All in r²SCAN+rVV10, as means over each group. For the surface's own atoms, two numbers are the values before and after the modification. Bonds are judged by distance. A back bond joins two of the starting surface's atoms, other than H and terminal groups, and counts as broken once it's 25% longer or another atom has gone into it. ICOHP (more negative for a stronger covalent bond, and not a bond energy) and the bond order ICOBI come from our DFT code's own, still provisional projection, and compare only between bonds of the same elements. Bader's charges are left out where their basins are in doubt. Löwdin's depend on the projection, and show only trends.", "added_atoms": [{"atoms": "9 H, bonded to 3 W", "height_over_those_Å": 1.09, "Bader_charge_e": -0.48, "Löwdin_charge_e": -0.21, "H–W": {"length_Å": 1.995, "range_Å": [1.89, 2.08], "ICOHP_eV": -1.66, "ICOBI": 0.22}}], "lowest_and_highest_added_atom_over_the_starting_top_Å": [1.12, 1.13], "mean_distance_to_the_nearest_like_added_atom_Å": {"H": 2.73}, "the_surface's_atoms": [{"atoms": "9 W, bonded to 2 H of the added atoms", "rise_Å": 0.02, "Bader_charge_e": [-0.07, 0.25], "change_of_Löwdin_charge_e": 0.12, "back_bonds_an_atom": {"before": 6.0, "kept": 6.0}, "kept_back_bonds": {"to": "W", "length_Å": [2.717, 2.722], "ICOHP_eV": [-2.6, -2.44], "ICOBI": [0.621, 0.569]}}, {"atoms": "3 W, bonded to 3 H of the added atoms", "rise_Å": 0.07, "Bader_charge_e": [-0.07, 0.41], "change_of_Löwdin_charge_e": 0.13, "back_bonds_an_atom": {"before": 6.0, "kept": 6.0}, "kept_back_bonds": {"to": "W", "length_Å": [2.717, 2.738], "ICOHP_eV": [-2.6, -2.29], "ICOBI": [0.621, 0.527]}}], "broken_back_bonds_in_the_cell": 0}, "levels_eV": {"work_function_before_and_after": {"r²SCAN+rVV10": [4.93, 4.58], "RPBE": [4.64, 4.37], "rev-vdW-DF2": [5.0, 4.74]}, "its_change": {"r²SCAN+rVV10": -0.36, "RPBE": -0.27, "rev-vdW-DF2": -0.26}}, "other_structures": {"others_that_r²SCAN+rVV10_relaxed_to_within_0.01_to_0.2_eV_a_cell": 2, "some_with_other_sites_or_bonds (which needn't be the next lowest)": [{"r²SCAN+rVV10_energy_above_this_one_eV_a_cell": 2.32, "added_atoms": "5 H bonded to 3 W; 3 H bonded to 2 W; 1 H bonded to 4 W, with at least one of those over 0.6 Å above it. Broken bonds of the surface's own: 0."}]}, "structure": {"about": "Relaxed in r²SCAN+rVV10, in Cartesian Å, and without its 36 deepest atoms.", "cell": [[10.485, 0.0, 0.0], [-3.813, 8.088, 0.0], [0.0, 0.0, 28.0]], "added": ["H 2.59 1.92 12.00", "H 3.54 7.31 12.00", "H 8.31 4.61 12.00", "H 7.81 1.92 11.99", "H -1.73 7.31 11.99", "H 3.04 4.61 11.99", "H 5.95 5.98 11.99", "H 4.99 0.59 11.99", "H 0.23 3.29 11.99"], "others": ["W -2.84 6.03 10.95", "W 1.92 3.34 10.95", "W 6.69 0.64 10.95", "W 5.27 7.39 10.90", "W -0.45 4.69 10.90", "W 4.32 2.00 10.90", "W 7.15 3.33 10.90", "W 1.43 0.64 10.90", "W 2.38 6.03 10.90", "W -0.92 1.95 10.88", "W 0.03 7.35 10.88", "W 4.80 4.65 10.88", "W 3.81 6.74 8.72", "W 8.58 4.05 8.72", "W 2.86 1.35 8.72", "W 5.73 2.68 8.71", "W 6.68 8.07 8.71", "W 0.96 5.38 8.71", "W 6.20 5.38 8.71", "W 0.48 2.69 8.71", "W 1.43 8.08 8.71", "W 8.11 1.34 8.71", "W -1.43 6.73 8.71", "W 3.34 4.03 8.71"]}, "run_times": ["r²SCAN+rVV10 relaxation of the starting surface in our DFT code, with other functionals' single points (60 atoms): 1,754 s on 16 vCPUs (AMD EPYC).", "r²SCAN+rVV10 relaxations of a gas in our DFT code, with other functionals' single points, 3 runs (1 to 2 atoms): 29 to 565 s each on 8 vCPUs (AMD EPYC).", "relaxations with the treatment undone, on the learned potential PET-MAD-S (1.6): 24 s on 32 vCPUs (AMD EPYC).", "r²SCAN+rVV10 relaxations of the surfaces that products leave behind, in our DFT code, with other functionals' single points, 2 runs (59 to 68 atoms): 633 to 1,532 s each on 32 vCPUs (AMD EPYC).", "basin hopping on the learned potentials PET-MAD-XS and PET-MAD-S (1.6), 2 runs (69 atoms): 1,002 to 1,198 s each on 16 vCPUs (AMD EPYC).", "r²SCAN+rVV10 relaxations of a coverage's candidates in our DFT code, with other functionals' single points (69 atoms): 3,089 s on 32 vCPUs (AMD EPYC).", "relaxations with a learned potential, and not DFT (69 atoms): 1 s on one shared H100."]}